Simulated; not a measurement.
{"formula": "Li2Ni3TeO8", "space_group": "C2/m", "property": "effective masses", "method": {"name": "r²SCAN+U without spin–orbit coupling or phonons, as the bare bands' conductivity masses, averaged over each edge's carriers at 300 K", "program": "The DFT code and BoltzTraP2 26.3.1"}, "notes": ["A carrier's mass is the harmonic mean over directions.", "The distance to the next band is the least at one k-point, among the states within 0.1 eV of the edge.", "The moments are held in their order, which a real crystal may have lost at 300 K. Another order, even of nearly the same energy, can halve or double a heavy mass.", "Values are capped at 50 mₑ. A heavier mass is only rough, and the interpolation's noise can make it far too light.", "These masses can depend strongly on the U, and with the same U two codes differed by a quarter in one of our tests. Real carriers in such a crystal may hop as small polarons, which are left out.", "The remaining notes are on the crystal's structure and ground state.", "In our tests on oxides of divalent Mn or Ni, the gap in r²SCAN with a U was mostly too narrow, by up to 1.8 eV.", "r²SCAN+U can choose the wrong magnetic order, or give one to a crystal that really has none."], "caution": "Some of these results are doubtful; see the notes after them.", "values": {"electron_mass_mₑ": 3.0, "electron_masses_by_direction_mₑ": {"along a": 1.9, "along b": 2.3, "normal to the ab plane": 15}, "electron_density_of_states_mass_mₑ": 5.3, "effective_density_of_conduction_states_at_300_K_per_cm3": 3.1e+20, "distance_to_the_next_conduction_band_of_its_spin_eV": 0.21, "hole_mass_mₑ": 3.0, "hole_masses_by_direction_mₑ": {"along a": 1.4, "along b": 3.4, "normal to the ab plane": "over 50"}, "hole_density_of_states_mass_mₑ": 4.1, "effective_density_of_valence_states_at_300_K_per_cm3": 2.1e+20, "distance_to_the_next_valence_band_of_its_spin_eV": 0.47}, "structure": {"cell": {"a": 10.145, "b": 5.816, "c": 6.013, "beta": 125.47}, "sites": [["Li", "4i", 0.3717, 0, 0.5952], ["Ni", "2a", 0, 0, 0], ["Ni", "4e", 0.25, 0.25, 0], ["Te", "2c", 0, 0, 0.5], ["O", "4i", 0.2327, 0, 0.7295], ["O", "4i", 0.241, 0, 0.1863], ["O", "8j", 0.0135, 0.2296, 0.7474]], "relaxed_in": "r²SCAN+U (U = 2.4 eV on Ni)", "starting_structure": "a calculated one from the Materials Project"}, "ground_state": {"method": "r²SCAN+U", "program": "dft", "energy_above_hull_meV_per_atom": 2, "magnetic_order": "antiferromagnetic"}, "notes_on_the_results": {"notes": ["Holes: 1.43 mₑ along a, 3.38 along b and 350 normal to the ab plane, with a harmonic mean of 3.01. Their density-of-states mass, with all bands and valleys, is 4.09 mₑ. At the edge's own wavevector, the next band of its spin lies 0.51 eV lower. Among the states within 0.1 eV of the edge, that vertical distance falls to about 0.47 eV.", "The gap of these bands, 0.40 eV, is well under HSE06's, 1.79, but HSE06 can overstate the gaps of such compounds, so either may be the nearer.", "The real crystal may be a metal, without these band edges.", "The magnetic cell is twice as large as the crystal's primitive cell. That folds the bands, so the next band can be the same one, brought from another wavevector."], "on_the_method": {"known_error": "We have no test on magnets or on bands as narrow as its holes', whose masses depend strongly on the functional and the U, and whose real carriers often hop as small polarons."}}, "run_times": {"this_property": ["r²SCAN+U single point with band energies, 5 runs (28 atoms, 147 k-points, spin-polarised): from 23 s (bands at 57 k-points) to 71 s (bands at 320 k-points) on 16 vCPUs (AMD EPYC), summing to 4.2 min.", "BoltzTraP2, band interpolation and Boltzmann transport (28 atoms, 6 bands, 570 irreducible k-points): 6 s on 4 vCPUs (AMD EPYC).", "Together these used 67 vCPU-minutes."]}}